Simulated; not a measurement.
{"formula": "MgNi3Al2", "space_group": "P4/mmm", "property": "relaxed structure and formation energy", "method": {"name": "r²SCAN", "program": "dft", "known_error": "On alloys and other crystals with few anions or none in our tests, it missed measured formation enthalpies by 0.05 eV per atom and volumes by 1.5% on average. Its competing phases and elements may have used any of our builds. Put on one zero, their energies agreed within 0.13 meV per atom in nine of ten, but about one magnetic run in fifty ended in another state."}, "notes": ["A learned potential took the relaxation's first steps, and DFT finished it. No distortion of lower symmetry was looked for, except any that an order of spins or orbitals brings, so the crystal may be unstable against one.", "The hull is built from a list of measured and predicted phases of these elements, in the same method. Most of those were relaxed by a learned potential and then loosely by DFT, which in a few left the potential's cell as it was.", "In our tests the cohesive energies of 22 transition metals missed by 0.4 eV per atom on average, and a compound carries its elements' errors in proportion.", "The states at the Fermi level are averaged over about 0.1 eV.", "A label such as Ni1 counts that element's sites, in the structure's order.", "The formation energy is relative to hcp Mg, ferromagnetic fcc Ni and fcc Al.", "Our list of phases has no other structure of this formula, so none was compared."], "values": {"formation_energy_eV_per_atom": -0.507, "energy_above_hull_meV_per_atom": 3, "cohesive_energy_eV_per_atom": 4.32, "band_gap_eV": 0.0, "states_at_fermi_level_per_eV_per_atom": 0.48, "unenhanced_sommerfeld_coefficient_mJ_per_K2_per_mol_of_atoms": 1.14, "density_g_per_cm3": 5.66, "volume_Å3_per_atom": 12.45, "magnetic_order": "none", "dimensions_of_bonding": 3, "is_polar": false, "nearest_neighbours_Å": {"Ni–Al": 2.43, "Mg–Ni": 2.69}, "neighbours": {"Mg": "8 Ni at 2.69 Å and 4 Mg at 2.86 Å", "Ni1": "8 Al at 2.49 Å and 6 Ni (2 at 2.80 and 4 at 2.86 Å)", "Ni2": "4 Al at 2.43 Å, 4 Mg at 2.69 Å and 5 Ni (1 at 2.80 and 4 at 2.86 Å)", "Al": "8 Ni (4 at 2.43 and 4 at 2.49 Å) and 5 Al (4 at 2.86 and 1 at 2.91 Å)"}, "shortest_distances_of_other_pairs_Å": {"Mg–Al": 3.11}, "lowest_mixture_of_other_formulas": [{"formula": "NiAl", "space_group": "Pm-3m", "share_of_atoms": 0.5, "formation_energy_eV_per_atom": -0.676, "structure_is_from": "the Materials Project"}, {"formula": "Mg2Ni3Al", "space_group": "P6_3/mmc", "share_of_atoms": 0.5, "formation_energy_eV_per_atom": -0.345, "structure_is_from": "OQMD"}], "energy_above_that_mixture_meV_per_atom": 3}, "structure": {"cell": {"a": 2.86, "c": 9.127}, "sites": [["Mg", "1a", 0, 0, 0], ["Ni", "1d", 0.5, 0.5, 0.5], ["Ni", "2h", 0.5, 0.5, 0.1935], ["Al", "2g", 0, 0, 0.3408]], "relaxed_in": "r²SCAN", "before_relaxation": {"source": "a calculated one from the Alexandria database", "space_group": "P4/mmm", "cell": {"a": 2.902, "c": 9.136}, "sites": [["Mg", "1a", 0, 0, 0], ["Ni", "1d", 0.5, 0.5, 0.5], ["Ni", "2h", 0.5, 0.5, 0.1934], ["Al", "2g", 0, 0, 0.3399]]}}, "notes_on_the_results": {"notes": ["The relaxed crystal is itself among the listed phases, one from Alexandria.", "No lower state came from starting with parallel or opposed spins."]}, "run_times": {"relaxation_and_ground_state": ["The learned potential PET-OMat, first guess at the structure, which DFT may not use (6 atoms): 11 s on 4 vCPUs (AMD EPYC).", "r²SCAN single point, 15 runs: from 5 s (6 atoms, 432 k-points, light settings) to 20 s (12 atoms, 242 k-points, spin-polarised, light settings) on 4 vCPUs (AMD EPYC), summing to 2.5 min.", "r²SCAN relaxation (6 atoms, 486 k-points, 6 steps): 9 s on 4 vCPUs (AMD EPYC).", "r²SCAN relaxation (6 atoms, 1,152 k-points, 4 steps): 7 s on 16 vCPUs (AMD EPYC).", "r²SCAN single point with band energies (6 atoms, 588 k-points, bands at 256 k-points): 12 s on 4 vCPUs (AMD EPYC).", "Together these used 14 vCPU-minutes."]}}